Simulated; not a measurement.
{"formula": "Zn5TeSe4", "space_group": "I-4m2", "property": "point defect", "of": {"defect": "Te on Zn's site", "site": ["Zn", "4e", 0, 0, 0.1937]}, "method": {"name": "r²SCAN supercell at one k-point, searched from several starting structures in PBEsol, corrected for its size, and set against HSE06's band edges", "program": "VASP 6.6.1, with our DFT code for the band edges and the permittivity, and pydefect 0.10.1 for the correction"}, "notes": ["Only the nearest neighbours are listed, so longer bonds may be left out.", "The remaining notes are on the crystal's structure and ground state.", "The gap in r²SCAN is typically 20 to 30% too narrow, by our tests.", "With spin–orbit coupling a gap in r²SCAN is usually too narrow, so it needn't be nearer the real one than the gap without."], "caution": "Some of these results are doubtful; see the notes after them.", "values": {"host_band_gap_eV": 2.07, "stable_charges": [2, 1, 0, -2], "further_charges_may_be_stable": true, "transition_levels": [{"charges": "+2/+1", "above_valence_band_eV": 0.35, "below_conduction_band_eV": 1.72}, {"charges": "+1/0", "above_valence_band_eV": 0.69, "below_conduction_band_eV": 1.38}, {"charges": "0/-2", "above_valence_band_eV": 1.8, "below_conduction_band_eV": 0.26}], "formation_energy_with_fermi_level_at_valence_band_top_eV": {"+2": 1.12, "+1": 1.47, "0": 2.16, "-1": 3.97, "-2": 5.77}, "formation_energy_with_fermi_level_in_mid_gap_eV": 2.16, "growth_for_these_energies": {"favours_the_defect": "most", "chemical_potentials_from_elements_at_0_K_eV": {"Te": 0.0, "Zn": -1.14}, "in_equilibrium_with": ["the phases into which the crystal would decompose, in its place", "elemental Te", "solid ZnTe from the Materials Project"]}, "opposite_growth": {"chemical_potentials_from_elements_at_0_K_eV": {"Te": -1.14, "Zn": 0.0}, "in_equilibrium_with": ["the phases into which the crystal would decompose, in its place", "elemental Zn", "solid ZnTe from the Materials Project"], "adds_to_formation_energy_eV": 2.27}, "unpaired_electrons": {"+2": 0, "+1": 1, "0": 0, "-2": 0}, "capture_of_a_carrier": {"charge_before": 1, "captures": "electron", "zero_phonon_line_eV": 1.38, "relaxation_energy_eV": 0.45, "mean_phonon_energy_meV": 18, "huang_rhys_factor": null, "classical_barrier_to_nonradiative_capture_eV": 0.49, "emission_peak_if_radiative_eV": 0.94, "emission_width_at_300_K_eV": 0.37}}, "structure": {"cell": {"a": 4.078, "c": 28.681}, "sites": [["Zn", "2a", 0, 0, 0], ["Zn", "4e", 0, 0, 0.1937], ["Zn", "4e", 0, 0, 0.4033], ["Te", "2c", 0, 0.5, 0.25], ["Se", "4f", 0, 0.5, 0.0483], ["Se", "4f", 0, 0.5, 0.6451]], "relaxed_in": "r²SCAN", "starting_structure": "a calculated one from the Materials Project"}, "ground_state": {"method": "r²SCAN", "program": "our DFT code", "energy_above_hull_meV_per_atom": 15, "magnetic_order": "none"}, "notes_on_the_results": {"notes": ["Charges from +4 to −2 were calculated, in a supercell of 90 atoms whose images lie 12.2 Å apart. There, at one mean-value k-point, away from Γ, VASP relaxed 31 defect structures with PBEsol, and then, with r²SCAN, the best at each charge that the defect held. A relaxation stops, often at its first step in the second functional, once it is predicted to gain under 4 meV more in the first or 8 meV in the second, and that gain is counted. One that runs out of steps may have up to 50 meV left. The size correction (after Kumagai and Oba) uses a static permittivity of 9.7 to 9.8 by axis. Of three sites it is on the one that is lowest at a charge of +4, by 0.34 and 0.36 eV in PBEsol. Its other charges were started only there, and on another site its levels may differ.", "Aligned by the mean electrostatic potential, HSE06's valence-band top lies 0.29 eV below r²SCAN's, and its conduction-band bottom 0.21 eV above r²SCAN's, whose gap is 1.57 eV with the supercell's settings. These values leave out spin–orbit coupling, which narrows the ground state's gap by 0.21 eV. Unless it is said below, a deep level stays put while those edges move, so its depth changes by that edge's shift.", "The level (0/−2) takes more than one electron at once, but there the charge −1 lies 0.01 eV higher, so near that a negative U isn't shown.", "At a charge of +2, it has 2 Se at 2.78 Å and 2 Te at 2.84 Å, where Zn had 2 Se at 2.47 Å and 2 Te at 2.60 Å. At a charge of +1, with one unpaired electron and 80% of the atoms' spin on one Te and one Se, it has 2 Te at 2.80 Å and 2 Se at 2.83 to 3.16 Å, where Zn had 2 Se at 2.47 Å and 2 Te at 2.60 Å, and lies 0.6 Å off the site. At a charge of 0, it has 2 Te at 2.79 Å and 1 Se at 2.82 Å, where Zn had 2 Se at 2.47 Å and 2 Te at 2.60 Å (of which 1 Se is now 3.51 Å away), and lies 1.0 Å off the site. At a charge of −2, it has 1 Se at 2.63 Å, 2 Zn at 2.71 Å and 1 Te at 3.00 Å, where Zn had 2 Se at 2.47 Å and 2 Te at 2.60 Å (of which 1 Te is now 3.55 Å away and 1 Se is now 3.54 Å away), and lies 1.5 Å off the site, and one Se atom has moved 1.3 Å away from the defect's site.", "These energies put the crystal 15 meV per atom above its competing phases of other formulas, which is within the functional's error, so it is taken as level with them, which narrows the chemical potentials' range or fixes them.", "At a charge of +1 the defect can capture an electron from the conduction-band bottom, which frees 1.38 eV. The atoms then move, by 16.1 amu^½ Å in mass-weighted distance, and give 0.45 eV to phonons, so the emission peaks at 0.94 eV. Of that relaxation, 0.07 eV is the correction for the cell's size, mostly for the ions' polarisation beyond it. The motion and its forces are only those within the cell. By the forces that set off that motion, the phonons' mean energy is 18 meV, and so the Huang–Rhys factor is 25. That makes the band 0.21 eV wide at half its height in the cold, and 0.37 eV at 300 K. The two states' parabolas cross 0.49 eV up, which is the classical barrier to capture without light. Any error in HSE06's gap passes into these energies. Stiff modes rule the phonons' mean energy, and far softer ones the atoms' motion, so that Huang–Rhys factor can't be trusted. In our tests in GaN, this method's emission peaks were 0.15 to 0.9 eV too low.", "That near the conduction-band bottom, and at so high a charge, (0/−2) may not lie in the gap at all, given the error of the correction for the cell's size."], "on_the_method": {"known_error": "This sort of defect wasn't checked systematically, but donors' levels deeper than 0.1 eV were 0.4 eV from measured ones on average, and anion vacancies' 0.6 eV; formation energies were 0.5 eV off for Schottky and Frenkel pairs, nearly all in halides, and a like calculation of neutral oxygen vacancies was 0.8 eV off."}}, "run_times": {"this_property": ["Our DFT code, r²SCAN single point (10 atoms, 49 k-points): 7 s on 4 vCPUs (Intel Xeon 6975P-C).", "Our DFT code, HSE06 single point (10 atoms, 49 k-points): 40 s on 16 vCPUs (Intel Xeon).", "Our DFT code, r²SCAN single point with band energies (10 atoms, 81 k-points, bands at 4 k-points): 9 s on 4 vCPUs (Intel Xeon 6975P-C).", "Our DFT code, r²SCAN DFPT Γ-point phonons, permittivity and Born charges with their ground state (10 atoms, 81 k-points, 392-point k-mesh for the density and further k-points of its own for the field's response): 68 s on 16 vCPUs (AMD EPYC).", "pydefect, finite-size charge corrections, 30 runs: 1 to 4 s each on 4 vCPUs, summing to 71 s.", "Its runs, timed or not, include those on the perfect crystal, and any on an element, but not those behind its hull of competing phases."]}}